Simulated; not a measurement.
{"material": "Pm-3m TlCl(110) on I4/mmm KrF₂(101)", "family": "junctions of semiconductors and insulators", "design": {"substrate": "KrF2", "film": "TlCl", "fit": 1}, "method": "One abrupt interface between two stoichiometric slabs in vacuum, at 0 K, with the film strained to the substrate. Indices are on the axes of each space group's standard setting. Each crystal was relaxed beforehand in r²SCAN+rVV10 in VASP. The learned potential PET-MAD ranked its faces and endings, and with D3 chose the arrangement, and but for magnetic metals and some other magnets set the film's thinning and inner displacements and each slab's far face, which DFT holds as they are. r²SCAN+rVV10 in our DFT code (PAW, 480 eV, dipole correction) relaxed up to 6 Å on each side of the interface, and the same atoms of each slab alone, for up to three pairs of endings. The values are those of the pair with the highest work of separation less the cost of its two cuts, which is the potential's less what the bare slabs gain in DFT. Band edges are those of the unstrained bulk crystals in HSE06, plus any spin–orbit shift, lined up by the atoms' potentials in each slab's middle, and followed to the interface along any field there. The spin–orbit shifts of TlCl are HSE06's own, on that build. They're how far the whole zone's edges move, against the mean potential, when the coupling is turned on. The spin–orbit shifts of KrF₂ are from r²SCAN in VASP.", "check_against_measurements": {"summary": "The valence offsets were compared with published measurements on 103 pairs, whatever face was measured, and the conduction offsets on 40, many of them derived from measured gaps. They were 0.91 and 0.93 eV off (root mean square). Half of the valence offsets were within 0.38 eV, but 19 missed by over 1 eV, and the worst by 3.9 eV. Sorted afterwards, those with a face that is said to be made neutral by a partly filled plane, or with a warning of a field, did no better than predicting no change, and those with a gap of over 6 eV were about 1.2 eV off. The work and the dipole are unchecked. About a fifth of the library was added after this comparison: most of its magnets, ordered alloys and semimetals, every crystal of over 24 atoms, and those with Pr, Nd or a noble gas.", "properties": {"valence offset": {"bar": "missed, with a mean error in a change of 0.92 eV, against a bar of 0.35 and 1.76 for predicting no change", "least_change_taken_as_resolved": "0.95 eV"}, "conduction offset": {"bar": "missed, with a mean error in a change of 0.70 eV, against a bar of 0.35 and 1.42 for predicting no change", "least_change_taken_as_resolved": "0.95 eV"}}}, "known_limit": "Our DFT code often warns that a k-mesh, which is shifted off Γ, lacks the crystal's symmetry. For 107 bulk crystals with that warning, the HSE06 gaps were within 0.1 eV of VASP's. Its effect on the slabs is untested.", "warnings": ["Nothing tests how far the two crystals would react in time, or whether this interface could be grown. Other faces, endings or oxygen contents can give very different values."], "caution": "Some of these results are doubtful; see the notes after them.", "substrate": {"formula": "KrF2", "space_group": "I4/mmm", "lattice_lengths_A": [4.014, 4.014, 6.481], "face": "(101)", "cells_in_the_ending": 1, "outer_planes_before_relaxing": "F, Kr at 1.0 Å, F at 2.0 Å", "on_the_relaxed_bare_face": "each element's outermost atom lies at a depth of 0.0 Å for F and 1.0 Å for Kr", "hse06_gap_eV": 4.64, "r2scan_rvv10_gap_without_spin_orbit_coupling_eV": 3.28, "spin_orbit_coupling_included": true, "bare_ionisation_energy_eV": 9.99, "bare_electron_affinity_eV": 5.35}, "film": {"formula": "TlCl", "space_group": "Pm-3m", "lattice_lengths_A": [3.796, 3.796, 3.796], "face": "(110)", "cells_in_the_ending": 1, "outer_planes_before_relaxing": "TlCl, TlCl at 2.7 Å", "on_the_relaxed_bare_face": "each element's outermost atom lies at a depth of 0.0 Å for Tl and 0.0 Å for Cl", "note": "The lattice lengths are the unstrained crystal's, and the bare levels the strained film's.", "hse06_gap_eV": 2.22, "r2scan_rvv10_gap_without_spin_orbit_coupling_eV": 2.37, "spin_orbit_coupling_included": true, "bare_ionisation_energy_eV": 6.0, "bare_electron_affinity_eV": 3.78}, "fit": "6 cells of TlCl(110) on 8 of KrF₂(101), with [001] along [10-1], in 122.4 Å² and 228 atoms; the film is strained by +0.4% and −0.3% in the plane and +0.2% along its normal", "values": {"valence_offset_eV": 2.94, "conduction_offset_eV": 0.52, "work_of_separation_J_per_m2": 1.89, "shortest_distance_across_A": 2.02, "interface_dipole_eV": -1.04, "alignment": "staggered (type II), with the lower conduction edge in KrF₂ and the higher valence edge in TlCl"}, "standard_errors": {}, "definitions": {"valence_offset_eV": "The film's valence edge less the substrate's.", "conduction_offset_eV": "The film's conduction edge less the substrate's.", "work_of_separation_J_per_m2": "The energy to part the interface into two relaxed slabs, with the film still strained.", "shortest_distance_across_A": "The shortest distance between an atom of the substrate and one of the film.", "interface_dipole_eV": "How far joining raises the film's levels against the substrate's, from where a common vacuum level puts them."}, "search": ["the learned potential PET-MAD, with D3's dispersion, relaxed 32 placings, and has a work of separation of 0.52 J/m² for this one", "KrF₂ ends, before relaxing and in one cell of its face, in F, Kr at 1.0 Å, F at 2.0 Å", "TlCl ends, before relaxing and in one cell of its face, in TlCl, TlCl at 2.7 Å"], "other_endings": [], "bonding": "shortest distance across 2.02 Å (Tl–F, the film's atom first); contacts within 1.17 times their covalent radii and 0.7 Å of both atoms' shortest: Tl–F 7.4 per nm² at 2.02–2.24 Å", "structure": {"cell_A": [[0.0, 7.624, 0.0], [-16.056, 0.0, 0.0], [0.0, 0.0, 53.76]], "symbols": "F Kr F F Kr F F Kr F F Kr F F Kr F F Kr F F Kr F F Kr F F Kr F F Kr F F Kr F F Kr F F Kr F F Kr F F Kr F F Kr F F Kr F F Kr F F Kr F F Kr F F Kr F F Kr F F Kr F F Kr F F Kr F F Kr F F Kr F F Kr F F Kr F F Kr F F Kr F F Kr F F Kr F F Kr F F Kr F F Kr F F Kr F F Kr F F Kr F F Kr F F Kr F F Kr F F Kr F F Kr F F Kr F F Kr F F Kr F F Kr F Tl Cl Tl Cl Tl Cl Tl Cl Tl Cl Tl Cl Tl Cl Tl Cl Tl Cl Tl Cl Tl Cl Tl Cl Tl Cl Tl Cl Tl Cl Tl Cl Tl Cl Tl Cl Tl Cl Tl Cl Tl Cl Tl Cl Tl Cl Tl Cl Tl Cl Tl Cl Tl Cl Tl Cl Tl Cl Tl Cl Tl Cl Tl Cl Tl Cl Tl Cl Tl Cl Tl Cl Tl Cl Tl Cl Tl Cl Tl Cl Tl Cl Tl Cl", "substrate_atoms": 144, "positions_from_the_learned_potential_A": [[-12.06, 5.86, 7.34], [-12.06, 4.32, 8.46], [-10.05, 6.59, 9.58], [-10.04, 4.39, 11.13], [-12.05, 6.68, 12.27], [-12.04, 5.16, 13.43], [-10.04, 6.72, 14.82], [-10.04, 5.1, 15.83], [-12.04, 7.28, 16.84], [-12.04, 5.03, 18.23], [-10.04, 7.21, 19.24], [-10.04, 5.58, 20.25], [-12.04, 7.14, 21.64], [-12.03, 5.64, 22.82], [-12.0, 4.15, 24.03], [-9.87, 5.68, 25.45], [-13.89, 4.09, 26.57], [-11.9, 6.34, 27.55], [-10.05, 2.05, 7.34], [-10.05, 0.51, 8.46], [-8.04, 2.77, 9.58], [-8.04, 0.58, 11.13], [-10.04, 2.87, 12.27], [-10.04, 1.35, 13.43], [-8.03, 2.91, 14.82], [-8.03, 1.28, 15.83], [-10.04, 3.47, 16.84], [-10.04, 1.21, 18.23], [-8.03, 3.4, 19.24], [-8.03, 1.77, 20.25], [-10.04, 3.33, 21.64], [-10.02, 1.79, 22.77], [-9.98, 0.27, 23.96], [-8.16, 1.88, 25.46], [-11.96, 0.29, 26.36], [-10.23, 2.47, 27.55], [-8.05, 5.86, 7.34], [-8.04, 4.32, 8.46], [-6.03, 6.59, 9.58], [-6.03, 4.39, 11.13], [-8.03, 6.68, 12.27], [-8.03, 5.16, 13.43], [-6.02, 6.72, 14.82], [-6.02, 5.1, 15.83], [-8.03, 7.28, 16.84], [-8.03, 5.03, 18.23], [-6.02, 7.21, 19.24], [-6.02, 5.58, 20.25], [-8.03, 7.14, 21.64], [-8.03, 5.61, 22.77], [-8.04, 4.07, 23.94], [-6.01, 5.62, 25.27], [-10.03, 4.08, 26.47], [-7.8, 6.29, 27.56], [-6.04, 2.05, 7.34], [-6.04, 0.51, 8.46], [-4.03, 2.77, 9.58], [-4.02, 0.58, 11.13], [-6.03, 2.87, 12.27], [-6.02, 1.35, 13.43], [-4.01, 2.91, 14.82], [-4.01, 1.28, 15.83], [-6.02, 3.47, 16.84], [-6.02, 1.21, 18.23], [-4.01, 3.4, 19.24], [-4.01, 1.77, 20.25], [-6.02, 3.33, 21.64], [-6.02, 1.84, 22.83], [-6.04, 0.33, 24.04], [-3.96, 1.85, 25.53], [-8.0, 0.29, 26.48], [-6.11, 2.5, 27.56], [-4.03, 5.86, 7.34], [-4.03, 4.32, 8.46], [-2.02, 6.59, 9.58], [-2.02, 4.39, 11.13], [-4.02, 6.68, 12.27], [-4.01, 5.16, 13.43], [-2.01, 6.72, 14.82], [-2.01, 5.1, 15.83], [-4.01, 7.28, 16.84], [-4.01, 5.03, 18.23], [-2.01, 7.21, 19.24], [-2.01, 5.58, 20.25], [-4.01, 7.14, 21.64], [-3.99, 5.61, 22.78], [-3.98, 4.07, 23.96], [-2.15, 5.72, 25.45], [-6.04, 4.07, 26.35], [-4.32, 6.26, 27.64], [-2.02, 2.05, 7.34], [-2.02, 0.51, 8.46], [-0.01, 2.77, 9.58], [-0.01, 0.58, 11.13], [-2.01, 2.87, 12.27], [-2.01, 1.35, 13.43], [-0.0, 2.91, 14.82], [-0.0, 1.28, 15.83], [-2.01, 3.47, 16.84], [-2.01, 1.21, 18.23], [-0.0, 3.4, 19.24], [-16.06, 1.77, 20.25], [-2.01, 3.33, 21.64], [-2.0, 1.83, 22.82], [-1.98, 0.33, 24.04], [-15.87, 1.91, 25.42], [-4.11, 0.26, 26.56], [-1.86, 2.45, 27.48], [-0.02, 5.86, 7.34], [-0.02, 4.32, 8.46], [-14.06, 6.59, 9.58], [-14.06, 4.39, 11.13], [-0.01, 6.68, 12.27], [-16.06, 5.16, 13.43], [-14.05, 6.72, 14.82], [-14.05, 5.1, 15.83], [-16.06, 7.28, 16.84], [-0.0, 5.03, 18.23], [-14.05, 7.21, 19.24], [-14.05, 5.58, 20.25], [-0.0, 7.14, 21.64], [-0.01, 5.65, 22.83], [-0.02, 4.15, 24.06], [-14.05, 5.69, 25.55], [-2.02, 4.1, 26.42], [-0.08, 6.26, 27.47], [-14.07, 2.05, 7.34], [-14.07, 0.51, 8.46], [-12.06, 2.77, 9.58], [-12.05, 0.58, 11.13], [-14.06, 2.87, 12.27], [-14.05, 1.35, 13.43], [-12.04, 2.91, 14.82], [-12.04, 1.28, 15.83], [-14.05, 3.47, 16.84], [-14.05, 1.21, 18.23], [-12.04, 3.4, 19.24], [-12.04, 1.77, 20.25], [-14.05, 3.33, 21.64], [-14.04, 1.8, 22.78], [-14.04, 0.26, 23.94], [-12.03, 1.84, 25.28], [-15.99, 0.29, 26.4], [-13.72, 2.46, 27.65], [-0.94, 5.96, 46.42], [-14.33, 0.25, 46.35], [-14.34, 5.97, 43.74], [-0.96, 0.25, 43.79], [-0.95, 5.97, 40.99], [-14.33, 0.25, 40.99], [-14.33, 5.97, 38.3], [-0.95, 0.25, 38.3], [-0.95, 5.97, 35.61], [-14.33, 0.25, 35.61], [-14.27, 5.99, 32.88], [-0.94, 0.27, 32.99], [-0.72, 6.07, 30.12], [-14.23, 0.29, 30.29], [-11.65, 5.96, 46.42], [-8.98, 0.25, 46.35], [-8.98, 5.97, 43.74], [-11.66, 0.25, 43.79], [-11.66, 5.97, 40.99], [-8.98, 0.25, 40.99], [-8.98, 5.97, 38.3], [-11.66, 0.25, 38.3], [-11.66, 5.97, 35.61], [-8.98, 0.25, 35.61], [-8.94, 5.99, 32.75], [-11.66, 0.27, 33.01], [-11.64, 6.05, 30.21], [-9.13, 0.35, 30.28], [-6.3, 5.96, 46.42], [-3.63, 0.25, 46.35], [-3.63, 5.97, 43.74], [-6.31, 0.25, 43.79], [-6.31, 5.97, 40.99], [-3.63, 0.25, 40.99], [-3.63, 5.97, 38.3], [-6.31, 0.25, 38.3], [-6.31, 5.97, 35.61], [-3.63, 0.25, 35.61], [-3.62, 5.98, 32.74], [-6.32, 0.25, 32.98], [-6.26, 6.12, 29.91], [-3.63, 0.36, 30.36], [-0.94, 2.15, 46.42], [-14.33, 4.07, 46.35], [-14.34, 2.16, 43.74], [-0.96, 4.07, 43.79], [-0.95, 2.16, 40.99], [-14.33, 4.06, 40.99], [-14.33, 2.16, 38.3], [-0.95, 4.06, 38.3], [-0.95, 2.16, 35.61], [-14.33, 4.06, 35.61], [-14.35, 2.16, 32.74], [-0.98, 4.09, 32.98], [-1.19, 2.25, 30.12], [-14.35, 4.18, 30.37], [-11.65, 2.15, 46.42], [-8.98, 4.07, 46.35], [-8.98, 2.16, 43.74], [-11.66, 4.07, 43.79], [-11.66, 2.16, 40.99], [-8.98, 4.06, 40.99], [-8.98, 2.16, 38.3], [-11.66, 4.06, 38.3], [-11.66, 2.16, 35.61], [-8.98, 4.06, 35.61], [-9.03, 2.18, 32.77], [-11.65, 4.06, 32.97], [-11.71, 2.31, 29.92], [-8.86, 4.14, 30.28], [-6.3, 2.15, 46.42], [-3.63, 4.07, 46.35], [-3.63, 2.16, 43.74], [-6.31, 4.07, 43.79], [-6.31, 2.16, 40.99], [-3.63, 4.06, 40.99], [-3.63, 2.16, 38.3], [-6.31, 4.06, 38.3], [-6.31, 2.16, 35.61], [-3.63, 4.06, 35.61], [-3.7, 2.17, 32.88], [-6.31, 4.08, 33.0], [-6.35, 2.23, 30.21], [-3.75, 4.1, 30.28]], "relaxed_positions_A": [[-12.06, 5.86, 7.34], [-12.06, 4.32, 8.46], [-10.05, 6.59, 9.58], [-10.04, 4.39, 11.13], [-12.05, 6.68, 12.27], [-12.04, 5.16, 13.43], [-10.04, 6.72, 14.82], [-10.04, 5.1, 15.83], [-12.04, 7.28, 16.84], [-12.04, 5.03, 18.23], [-10.04, 7.21, 19.24], [-10.04, 5.58, 20.25], [-12.04, 7.14, 21.64], [-12.02, 5.52, 22.65], [-11.99, 3.88, 23.63], [-9.96, 5.47, 24.82], [-13.97, 3.66, 26.04], [-11.67, 4.03, 28.51], [-10.05, 2.05, 7.34], [-10.05, 0.51, 8.46], [-8.04, 2.77, 9.58], [-8.04, 0.58, 11.13], [-10.04, 2.87, 12.27], [-10.04, 1.35, 13.43], [-8.03, 2.91, 14.82], [-8.03, 1.28, 15.83], [-10.04, 3.47, 16.84], [-10.04, 1.21, 18.23], [-8.03, 3.4, 19.24], [-8.03, 1.77, 20.25], [-10.04, 3.33, 21.64], [-10.11, 1.71, 22.64], [-10.19, 0.09, 23.63], [-8.33, 1.53, 24.93], [-12.28, -0.94, 26.7], [-8.97, 2.94, 27.49], [-8.05, 5.86, 7.34], [-8.04, 4.32, 8.46], [-6.03, 6.59, 9.58], [-6.03, 4.39, 11.13], [-8.03, 6.68, 12.27], [-8.03, 5.16, 13.43], [-6.02, 6.72, 14.82], [-6.02, 5.1, 15.83], [-8.03, 7.28, 16.84], [-8.03, 5.03, 18.23], [-6.02, 7.21, 19.24], [-6.02, 5.58, 20.25], [-8.03, 7.14, 21.64], [-7.97, 5.51, 22.62], [-7.91, 3.89, 23.61], [-6.74, 5.5, 26.66], [-9.49, 4.17, 26.12], [-9.07, 6.63, 27.71], [-6.04, 2.05, 7.34], [-6.04, 0.51, 8.46], [-4.03, 2.77, 9.58], [-4.02, 0.58, 11.13], [-6.03, 2.87, 12.27], [-6.02, 1.35, 13.43], [-4.01, 2.91, 14.82], [-4.01, 1.28, 15.83], [-6.02, 3.47, 16.84], [-6.02, 1.21, 18.23], [-4.01, 3.4, 19.24], [-4.01, 1.77, 20.25], [-6.02, 3.33, 21.64], [-6.04, 1.71, 22.67], [-6.03, 0.12, 23.71], [-2.2, 1.66, 26.22], [-8.67, 0.28, 26.27], [-6.61, 0.29, 28.75], [-4.03, 5.86, 7.34], [-4.03, 4.32, 8.46], [-2.02, 6.59, 9.58], [-2.02, 4.39, 11.13], [-4.02, 6.68, 12.27], [-4.01, 5.16, 13.43], [-2.01, 6.72, 14.82], [-2.01, 5.1, 15.83], [-4.01, 7.28, 16.84], [-4.01, 5.03, 18.23], [-2.01, 7.21, 19.24], [-2.01, 5.58, 20.25], [-4.01, 7.14, 21.64], [-4.07, 5.53, 22.64], [-4.13, 3.91, 23.64], [-2.0, 5.28, 25.04], [-5.77, 2.62, 26.14], [-5.27, 5.29, 29.95], [-2.02, 2.05, 7.34], [-2.02, 0.51, 8.46], [-0.01, 2.77, 9.58], [-0.01, 0.58, 11.13], [-2.01, 2.87, 12.27], [-2.01, 1.35, 13.43], [0.0, 2.91, 14.82], [0.0, 1.28, 15.83], [-2.01, 3.47, 16.84], [-2.01, 1.21, 18.23], [0.0, 3.4, 19.24], [-16.06, 1.77, 20.25], [-2.01, 3.33, 21.64], [-2.03, 1.67, 22.59], [-2.05, 0.06, 23.59], [-16.36, 2.7, 27.98], [-3.93, -0.8, 26.92], [-3.68, 2.53, 28.25], [-0.02, 5.86, 7.34], [-0.02, 4.32, 8.46], [-14.06, 6.59, 9.58], [-14.06, 4.39, 11.13], [-0.01, 6.68, 12.27], [-16.06, 5.16, 13.43], [-14.05, 6.72, 14.82], [-14.05, 5.1, 15.83], [-16.06, 7.28, 16.84], [0.0, 5.03, 18.23], [-14.05, 7.21, 19.24], [-14.05, 5.58, 20.25], [0.0, 7.14, 21.64], [-0.02, 5.49, 22.6], [-0.06, 3.83, 23.54], [-14.15, 5.11, 24.84], [-2.1, 3.53, 25.68], [-0.55, 7.42, 29.06], [-14.07, 2.05, 7.34], [-14.07, 0.51, 8.46], [-12.06, 2.77, 9.58], [-12.05, 0.58, 11.13], [-14.06, 2.87, 12.27], [-14.05, 1.35, 13.43], [-12.04, 2.91, 14.82], [-12.04, 1.28, 15.83], [-14.05, 3.47, 16.84], [-14.05, 1.21, 18.23], [-12.04, 3.4, 19.24], [-12.04, 1.77, 20.25], [-14.05, 3.33, 21.64], [-14.0, 1.7, 22.63], [-13.94, 0.1, 23.64], [-11.22, 1.88, 26.38], [-15.85, -0.2, 26.07], [-13.77, 2.21, 27.28], [-0.57, 5.98, 46.29], [-13.96, 0.28, 46.22], [-13.96, 5.99, 43.61], [-0.59, 0.28, 43.66], [-0.58, 5.99, 40.86], [-13.96, 0.27, 40.86], [-13.96, 5.99, 38.17], [-0.58, 0.27, 38.17], [-0.58, 5.99, 35.48], [-13.96, 0.27, 35.48], [-13.69, 5.96, 33.0], [-0.34, 0.04, 32.32], [-0.44, 5.81, 30.61], [-13.34, 0.88, 29.8], [-11.28, 5.98, 46.29], [-8.61, 0.28, 46.22], [-8.61, 5.99, 43.61], [-11.29, 0.28, 43.66], [-11.29, 5.99, 40.86], [-8.61, 0.27, 40.86], [-8.61, 5.99, 38.17], [-11.29, 0.27, 38.17], [-11.29, 5.99, 35.48], [-8.61, 0.27, 35.48], [-8.53, 5.99, 32.91], [-11.31, 0.26, 32.95], [-11.27, 5.94, 30.04], [-9.64, 1.19, 29.8], [-5.92, 5.98, 46.29], [-3.26, 0.28, 46.22], [-3.26, 5.99, 43.61], [-5.94, 0.28, 43.66], [-5.93, 5.99, 40.86], [-3.26, 0.27, 40.86], [-3.26, 5.99, 38.17], [-5.93, 0.27, 38.17], [-5.93, 5.99, 35.48], [-3.26, 0.27, 35.48], [-3.99, 5.7, 32.11], [-5.98, 0.25, 32.73], [-6.88, 5.85, 28.67], [-3.25, 0.45, 30.33], [-0.57, 2.17, 46.29], [-13.96, 4.09, 46.22], [-13.96, 2.18, 43.61], [-0.59, 4.09, 43.66], [-0.58, 2.18, 40.86], [-13.96, 4.08, 40.86], [-13.96, 2.18, 38.17], [-0.58, 4.08, 38.17], [-0.58, 2.18, 35.48], [-13.96, 4.08, 35.48], [-13.76, 2.26, 32.47], [-0.54, 4.12, 32.79], [-1.83, 1.55, 28.64], [-14.32, 4.84, 29.98], [-11.28, 2.17, 46.29], [-8.61, 4.09, 46.22], [-8.61, 2.18, 43.61], [-11.29, 4.09, 43.66], [-11.29, 2.18, 40.86], [-8.61, 4.08, 40.86], [-8.61, 2.18, 38.17], [-11.29, 4.08, 38.17], [-11.29, 2.18, 35.48], [-8.61, 4.08, 35.48], [-8.74, 2.1, 32.65], [-11.22, 4.05, 32.7], [-11.57, 1.93, 28.4], [-8.44, 4.58, 30.08], [-5.92, 2.17, 46.29], [-3.26, 4.09, 46.22], [-3.26, 2.18, 43.61], [-5.94, 4.09, 43.66], [-5.93, 2.18, 40.86], [-3.26, 4.08, 40.86], [-3.26, 2.18, 38.17], [-5.93, 4.08, 38.17], [-5.93, 2.18, 35.48], [-3.26, 4.08, 35.48], [-3.34, 2.14, 32.97], [-6.12, 3.9, 32.93], [-5.72, 2.37, 29.74], [-2.27, 4.53, 29.65]], "largest_force_eV_per_A": 0.074}, "notes_on_the_results": {"warnings": ["The joined cell has rearranged, moving an atom of F in KrF₂ by 3.2 Å and an atom of Tl in TlCl by 2.0 Å, and another search could end elsewhere.", "The crystals have begun to react or mix, and the values include that. These atoms have lost at least half of their shortest bonds to their own crystal, and are bonded to the other: 8 F of KrF₂ (from Kr to Tl) and 3 Tl of TlCl (from Cl to F).", "KrF₂ relaxed to a volume 8% under that of the measured structure from which it started.", "The comparison with measurements had no search of the whole zone, and took every spin–orbit shift from r²SCAN, so it doesn't test how the edges of TlCl are found here."]}, "run_times": ["structure search with the learned potential PET-MAD and D3 (228 atoms): 632 s on 16 vCPUs (Intel Xeon).", "r²SCAN+rVV10 potentials and edges of a bulk crystal in our DFT code, 2 runs (2 to 3 atoms): 4 s each on 16 vCPUs (AMD EPYC).", "HSE06 band edges of a bulk crystal in our DFT code, 2 runs (2 to 3 atoms): 4 to 5 s each on 16 vCPUs (AMD EPYC).", "r²SCAN+rVV10 relaxation of a slab in our DFT code, 5 runs (84 to 228 atoms): 62 to 3,660 s each on 16 vCPUs (AMD EPYC, Intel Xeon).", "r²SCAN+rVV10 single point of a slab in our DFT code (228 atoms): 327 s on 60 vCPUs (Intel Xeon).", "r²SCAN+rVV10 single point of a slab in our DFT code, 2 runs (84 to 144 atoms): 56 to 91 s each on 16 vCPUs (AMD EPYC).", "HSE06 band edges of KrF₂, at listed points and over the zone, in our DFT code (3 atoms): 8 s on 16 vCPUs (AMD EPYC).", "HSE06 band edges of TlCl, at listed points and over the zone, in our DFT code (2 atoms): 6 s on 16 vCPUs (AMD EPYC).", "HSE06 band edges of TlCl over the zone, without and with spin–orbit coupling, each started from r²SCAN, in our DFT code (2 atoms): 19 s on 16 vCPUs (Intel Xeon)."]}